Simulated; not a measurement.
{"formula": "KWTeO6", "space_group": "P-31c", "property": "band gap", "method": {"name": "HSE06, without phonons or spin–orbit coupling, but for the values that name the coupling", "program": "dft", "known_error": "In our tests HSE06 closed several narrow gaps, of up to 0.3 eV, and an optical one of 0.75 eV. A zero can also be false where the real crystal has a lower symmetry."}, "notes": ["The calculation keeps the crystal's symmetry, so it could miss a gap that needs orbitals or charges to order, or atoms to pair."], "structure": {"cell": {"a": 5.352, "c": 11.631}, "sites": [["K", "2b", 0, 0, 0], ["W", "2c", "1/3", "2/3", 0.25], ["Te", "2d", "2/3", "1/3", 0.25], ["O", "12i", -0.0089, 0.3999, 0.6541]], "relaxed_in": "r²SCAN", "starting_structure": "a calculated one from the Alexandria database"}, "values": {"band_gap_eV": 0.0, "band_gap_with_spin_orbit_eV": 0.0}, "ground_state": {"method": "r²SCAN", "program": "dft", "energy_above_hull_meV_per_atom": 117, "band_gap_eV": 0.0, "band_gap_with_spin_orbit_eV": 0.0, "magnetic_order": "none"}, "notes_on_the_results": {"notes": ["When HSE06 is made self-consistent with spin–orbit coupling, there is still no gap."]}, "run_times": {"this_property": ["HSE06 single point with band energies (18 atoms, 75 k-points, bands at 6 k-points): 1.7 min on 16 vCPUs (Intel Xeon).", "HSE06 single point (18 atoms, 75 k-points): 32 s on 16 vCPUs (Intel Xeon).", "r²SCAN+SOC single point with band energies (18 atoms, 108 k-points, with a search for the band edges over many further k-points): 9 s on 16 vCPUs (AMD EPYC).", "HSE06+SOC single point with band energies (18 atoms, 75 k-points, bands at 4 k-points): 7.5 min on 32 vCPUs (Intel Xeon).", "Together these used 4.6 vCPU-hours."]}}